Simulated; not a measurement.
{"formula": "ZnInGaO4", "space_group": "Cmcm", "property": "point defect", "of": {"defect": "O vacancy", "site": ["O", "8g", 0.2389, 0.5086, 0.25]}, "method": {"name": "DD-RSH-CAM supercell at one k-point, with the atoms held where r²SCAN left them after a search in PBEsol, and corrected for its size", "program": "VASP 6.6.1, with our DFT code for the band gap and the permittivities, and pydefect 0.10.1 for the correction", "known_error": "Seven anion vacancies' levels were 0.2 eV from measured ones on average."}, "notes": ["Only the nearest neighbours are listed, so longer bonds may be left out.", "In our tests on nine oxides of Zn, Cd or main-group metals, DD-RSH-CAM's gap was always wider than the measured one, by 0.7 eV on average. So this gap may be too wide, and levels may lie nearer one edge or both than is given.", "The remaining notes are on the crystal's structure and ground state.", "The gap of an oxide of Zn, Cd, In or tetravalent Sn in r²SCAN is often half the real one."], "caution": "Some of these results are doubtful; see the notes after them.", "structure": {"cell": {"a": 5.797, "b": 8.96, "c": 6.419}, "sites": [["Zn", "4c", 0, 0.3383, 0.25], ["In", "4a", 0, 0, 0], ["Ga", "4c", 0, 0.6536, 0.25], ["O", "8f", 0, 0.2367, 0.5119], ["O", "8g", 0.2389, 0.5086, 0.25]], "relaxed_in": "r²SCAN", "starting_structure": "a calculated one from the Alexandria database"}, "values": {"host_band_gap_eV": 4.08, "stable_charges": null, "transition_levels": [{"charges": "+2/0", "above_valence_band_eV": null, "below_conduction_band_eV": null}]}, "ground_state": {"method": "r²SCAN", "program": "our DFT code", "energy_above_hull_meV_per_atom": 62, "magnetic_order": "none"}, "notes_on_the_results": {"notes": ["Charges from +2 to 0 were calculated, in a supercell of 84 atoms whose images lie 9.8 Å apart. There, at one mean-value k-point, away from Γ, VASP relaxed eight defect structures with PBEsol, and then, with r²SCAN, the best at each charge that the defect held. A relaxation stops, often at its first step in the second functional, once it is predicted to gain under 4 meV more in the first or 8 meV in the second, and that gain is counted. One that runs out of steps may have up to 50 meV left. The size correction (after Kumagai and Oba) uses a static permittivity of 9 to 23 by axis. Of two sites it is on the one that is lowest at a charge of +2, by 0.45 eV in PBEsol. Its other charges were started only there, and on another site its levels may differ.", "VASP then ran DD-RSH-CAM on two of the defect's structures and on the perfect cell, with the atoms held. Those are the states that were stable in r²SCAN or might become so, and the hybrid hasn't tested any other charge. The valence-band top is the perfect cell's highest level, moved by r²SCAN's step from its k-point to the true top, and the gap of 4.1 eV is DD-RSH-CAM's by our DFT code. DD-RSH-CAM's share of exact exchange falls from 100% at short range to 24% at long range, which is the inverse of the crystal's electronic permittivity, and is half way between at 0.3 Å.", "As the Fermi level rises through the gap, the defect's charge seems to go from +2 to 0. (+2/0) isn't settled: at a charge of +1, the search for a trapped electron found only one that has at most a quarter of its orbital on any one atom, and whose depth this method can't give. Such a carrier can still be a small polaron that one atom shares with its neighbours. By r²SCAN or r²SCAN+rVV10, with the self-interaction taken out, most that we examined had over two thirds of their orbital on seven atoms. Whatever that state's energy, the charges +2 and 0 cross 3.49 eV above the valence-band top and 0.59 eV below the conduction-band bottom. The charge of 0 may not be stable at all, since the state at a charge of +1 may lie lower. No negative state was found to be stable in the gap.", "Counting from the valence-band top, the study from r²SCAN's energies, in HSE06's gap of 2.7 eV, has (+2/0) unsettled at 2.33 eV. Not all of that study's levels are settled.", "At a charge of +2, one Ga atom nearby moves 1.3 Å away from the site, and then has 5 O at 1.85 to 2.26 Å. At a charge of 0, one Ga atom nearby moves 1.3 Å away from the site, and then has 5 O at 1.87 to 2.22 Å.", "No run was made at a negative charge, since the search stops where PBEsol shows no level of the defect's own for more electrons, so such a state isn't ruled out.", "The study in r²SCAN has these doubts, which the hybrid hasn't tested. A separate search, for the crystal's neutral vacancies, which our DFT code relaxed from a learned potential's guesses, found this defect lower, with a formation energy at the valence-band top of 1.10 eV at a charge of 0, though perhaps on another site. So a stable charge or a level may be missing or wrong here.", "The remaining notes are on the crystal's structure and ground state.", "Another structure of this formula, one from the Materials Project in space group R3m, lies 40 meV per atom below the crystal."]}, "run_times": {"this_property": ["Our DFT code, r²SCAN DFPT permittivity and Born charges with their ground state (14 atoms, 96 k-points, further k-points of its own for the field's response): 48 s on 16 vCPUs (AMD EPYC).", "Our DFT code, RPA@r²SCAN dielectric matrix at one q-point with its ground state (14 atoms, 4 k-points, 696 empty bands, 150 eV screening cutoff): 20 s on 16 vCPUs (AMD EPYC).", "Our DFT code, DD-RSH-CAM single point (14 atoms, 64 k-points): 34 s on 16 vCPUs (AMD EPYC).", "Our DFT code, r²SCAN single point (14 atoms, 60 k-points): 9 s on 4 vCPUs (AMD EPYC).", "Our DFT code, HSE06 single point (14 atoms, 64 k-points): 37 s on 16 vCPUs (AMD EPYC).", "Our DFT code, r²SCAN single point with band energies (14 atoms, 180 k-points, bands at 4 k-points): 11 s on 4 vCPUs (AMD EPYC).", "Our DFT code, r²SCAN DFPT Γ-point phonons, permittivity and Born charges with their ground state (14 atoms, 96 k-points, further k-points of its own for the field's response): 45 s on 16 vCPUs (AMD EPYC).", "pydefect, finite-size charge corrections, 11 runs: 2 to 6 s each on 4 vCPUs (AMD EPYC), summing to 33 s.", "Its runs, timed or not, include those on the perfect crystal, and the semilocal search for the defect's structures."]}}